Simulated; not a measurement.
{"formula": "SrRuO3", "space_group": "P2_1/m", "property": "magnetic ordering temperature, exchange couplings and magnons", "method": {"name": "r²SCAN fit to collinear orders' energies, with a classical Monte Carlo", "program": "The DFT code and UppASD 6.0.2", "known_error": "On insulators in our tests, it came within a quarter of the measured ordering temperature for 8 of 17, and was mostly too high."}, "notes": ["The couplings are from the energies of collinear orders, with the relaxed crystal held. 17 runs were made, in cells of up to 20 atoms. The k-meshes have 36 to 72 points.", "The magnons are from linear spin-wave theory without anisotropy.", "The Curie–Weiss temperature is much rougher than an ordering temperature, and can have the wrong sign where couplings compete.", "A coupling's neighbours are the number of such pairs that an atom of its first site has, on average.", "The model lacks the coupling between spins two steps apart along a row of neighbours that repeats every 3.24 Å. Where other fits of ours had such a coupling, it made 23 of 149 otherwise stable orders unstable, so a spiral isn't ruled out for the crystal.", "With the same couplings, quantum spins S would have mean-field and Curie–Weiss temperatures (S + 1)/S times as large as these classical ones.", "The remaining notes are on the crystal's structure and ground state.", "r²SCAN can choose the wrong magnetic order, or give one to a crystal that really has none."], "caution": "The crystal's structure or ground state is in some doubt; see the notes after the results.", "structure": {"cell": {"a": 6.19, "b": 3.241, "c": 6.656, "beta": 101.65}, "sites": [["Sr", "2e", 0.1771, 0.25, 0.2772], ["Ru", "2e", 0.6689, 0.25, 0.1635], ["O", "2e", 0.1388, 0.25, 0.8735], ["O", "2e", 0.5487, 0.25, 0.8483], ["O", "2e", 0.7573, 0.25, 0.4417]], "relaxed_in": "r²SCAN", "starting_structure": "a calculated one from the Alexandria database"}, "values": {"neel_temperature_K": 85, "mean_field_temperature_K": 130, "curie_weiss_temperature_K": 11, "model_keeps_the_order": true, "magnon_bandwidth_meV": 52, "fastest_magnon_speed_km_per_s": 13, "slowest_magnon_speed_km_per_s": 5.3, "mean_spins_with_what_they_induce_μB": {"Ru": 2.0}, "chief_couplings": [{"pair": "Ru–Ru", "distance_Å": 3.15, "neighbours": 2, "spins": "parallel", "J_meV": 9.4}, {"pair": "Ru–Ru", "distance_Å": 3.24, "neighbours": 2, "spins": "parallel", "J_meV": -0.09}, {"pair": "Ru–Ru", "distance_Å": 5.27, "neighbours": 2, "spins": "parallel", "J_meV": -0.1}, {"pair": "Ru–Ru", "distance_Å": 5.55, "neighbours": 2, "spins": "opposed", "J_meV": -2.0}, {"pair": "Ru–Ru", "distance_Å": 5.66, "neighbours": 2, "spins": "opposed", "J_meV": -5.5}, {"pair": "Ru–Ru", "distance_Å": 6.19, "neighbours": 2, "spins": "parallel", "J_meV": -0.13}, {"pair": "Ru–Ru", "distance_Å": 6.66, "neighbours": 2, "spins": "opposed", "J_meV": -0.24}]}, "measured": ["Measured on SrRuO3 (perovskite, Pnma): Curie-Weiss temperature 161 K (magnetic susceptibility).", "Measured on SrRuO3 (Pnma): Curie-Weiss temperature 164 K (polycrystal, Curie-Weiss fit)."], "ground_state": {"method": "r²SCAN", "program": "dft", "energy_above_hull_meV_per_atom": 67, "magnetic_order": "antiferromagnetic"}, "notes_on_the_results": {"notes": ["They are fitted to E = −Σ J e·e over pairs of unit vectors, so a positive J favours parallel spins. There are 7 couplings, out to 6.7 Å, which take in those of longer bonds. The fit has no separate term for 2 bonds within that reach. The fit misses the energies by 0.09 meV per spin, where those energies span 34 meV per spin.", "All of one atom's couplings add up to: Ru +33.5 meV. In such a sum each counts as positive where it favours this order. In the model, parallel spins lie 15 meV per spin above this order, with the structure held.", "In the model this order is stable against every small turn, so no spiral, canting or other order lies lower.", "The remaining notes are on the crystal's structure and ground state.", "The crystal lies 67 meV per atom above another structure of this formula, one from the Materials Project in space group Pnma.", "Without a U, the gap in r²SCAN of a compound with moments on an open d shell can be several times too narrow.", "The ground state leaves out spin–orbit coupling, which is strong on Ru, and can change or remove the moments, and with them the order and any gap."]}, "run_times": {"this_property": ["r²SCAN single point, 14 runs (spin-polarised): from 10 s (10 atoms, 72 k-points) to 19 s (20 atoms, 48 k-points) on 4 vCPUs (AMD EPYC), summing to 3.8 min.", "r²SCAN single point, 3 runs (20 atoms, spin-polarised): from 5 s to 9 s (both of those: 36 k-points) on 16 vCPUs (AMD EPYC), summing to 20 s.", "UppASD, classical Heisenberg Monte Carlo temperature scan with the model's ground state and spin waves (4 spins and 28 couplings per cell, supercells of some thousands of spins): 13 s on 16 vCPUs (Intel Xeon).", "Together these used 24 vCPU-minutes."]}}